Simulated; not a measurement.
{"formula": "Cr3W(PO4)6", "space_group": "P1", "property": "band gap", "method": {"name": "HSE06, without phonons or spin–orbit coupling, but for the values that name the coupling", "program": "dft", "known_error": "In our tests on 44 magnetic insulators of 3d metals, HSE06 missed the measured gap, mostly an edge of absorption, by 0.7 eV on average, and was usually too wide."}, "notes": ["HSE06 can hold up moments and open a false gap in a compound that is really a metal, as many with one d electron or a mixed valence are.", "That is with the moments along c, and is only an estimate, since a magnet's band edges may be other states in the two methods.", "Coordinates of k are in the reciprocal axes of the conventional cell.", "The remaining notes are on the crystal's structure and ground state.", "r²SCAN+U can choose the wrong magnetic order, or give one to a crystal that really has none.", "With a U, an order of the d orbitals can distort a crystal far more than it really does."], "caution": "The crystal's structure or ground state is in some doubt; see the notes after the results.", "structure": {"cell": {"a": 8.269, "b": 8.277, "c": 8.659, "alpha": 61.6, "beta": 61.64, "gamma": 60.09}, "sites": [["Cr", "1a", 0, 0, 0], ["Cr", "1a", 0.2056, 0.2193, 0.3548], ["Cr", "1a", 0.4999, 0.5048, 0.4848], ["W", "1a", 0.7135, 0.7189, 0.8424], ["P", "1a", 0.1119, 0.3837, 0.6667], ["P", "1a", 0.3144, 0.893, 0.179], ["P", "1a", 0.3807, 0.8331, 0.6654], ["P", "1a", 0.6054, 0.3181, 0.1803], ["P", "1a", 0.8281, 0.1168, 0.6691], ["P", "1a", 0.8847, 0.6114, 0.1838], ["O", "1a", 0.0205, 0.0924, 0.5092], ["O", "1a", 0.0418, 0.4052, 0.2091], ["O", "1a", 0.056, 0.2308, 0.8496], ["O", "1a", 0.0775, 0.3806, 0.5115], ["O", "1a", 0.1146, 0.964, 0.1559], ["O", "1a", 0.2333, 0.8511, 0.8501], ["O", "1a", 0.3142, 0.3746, 0.6301], ["O", "1a", 0.3354, 0.0497, 0.2034], ["O", "1a", 0.3375, 0.6965, 0.33], ["O", "1a", 0.367, 0.0261, 0.5093], ["O", "1a", 0.3748, 0.6766, 0.624], ["O", "1a", 0.3953, 0.3423, 0.2209], ["O", "1a", 0.4768, 0.8579, 0.9933], ["O", "1a", 0.5872, 0.7612, 0.687], ["O", "1a", 0.6301, 0.354, 0.3255], ["O", "1a", 0.6528, 0.4851, 0.9947], ["O", "1a", 0.6672, 0.314, 0.6353], ["O", "1a", 0.6934, 0.6276, 0.3406], ["O", "1a", 0.7511, 0.1221, 0.1586], ["O", "1a", 0.7597, 0.9565, 0.6951], ["O", "1a", 0.844, 0.6608, 0.0038], ["O", "1a", 0.857, 0.0598, 0.851], ["O", "1a", 0.9566, 0.586, 0.6981], ["O", "1a", 0.9607, 0.7611, 0.1493]], "relaxed_in": "r²SCAN+U (U = 1 eV on Cr and 3 eV on W)", "starting_structure": "a calculated one from the Materials Project"}, "values": {"band_gap_eV": 2.06, "gap_type": "direct", "valence_top_at": "zone-boundary point k = (0, 0, 0.5)", "conduction_bottom_at": "zone-boundary point k = (0, 0, 0.5)", "least_direct_gap_eV": 2.06, "band_gap_with_spin_orbit_eV": 2.06, "sizes_of_the_largest_moments_within_atomic_spheres_μB": {"Cr": 1.72}}, "ground_state": {"method": "r²SCAN+U", "program": "dft", "energy_above_hull_meV_per_atom": 28, "band_gap_eV": 0.49, "band_gap_with_spin_orbit_eV": 0.49, "magnetic_order": "ferromagnetic"}, "notes_on_the_results": {"notes": ["Both edges belong to the majority spin.", "Spin–orbit coupling doesn't change the gap in r²SCAN+U on this structure, and so is taken not to change HSE06's.", "The remaining notes are on the crystal's structure and ground state.", "The crystal's relaxation began in space group R3 with 34 atoms in the primitive cell, and didn't keep that symmetry."]}, "run_times": {"this_property": ["HSE06 single point with band energies (34 atoms, 3×3×3 k-mesh, bands at 8 k-points, spin-polarised): 3.1 min on 32 vCPUs (AMD EPYC)."]}}